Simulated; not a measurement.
{"formula": "Mn(NH2)2F2", "space_group": "C2/m", "property": "band gap", "method": {"name": "HSE06, without phonons or spin–orbit coupling", "program": "dft", "known_error": "In our tests on 44 magnetic insulators of 3d metals, HSE06 missed the measured gap, mostly an edge of absorption, by 0.7 eV on average, and was usually too wide."}, "notes": ["Whether the gap is direct is judged in the zone of the magnetic cell, which is 4 times as large as the crystal's primitive cell and folds its bands.", "Excitations within a partly filled d shell can absorb light far below this gap.", "The remaining notes are on the crystal's structure and ground state.", "r²SCAN+rVV10 can choose the wrong magnetic order, or give one to a crystal that really has none."], "caution": "The crystal's structure or ground state is in some doubt; see the notes after the results.", "structure": {"cell": {"a": 10.328, "b": 2.934, "c": 4.898, "beta": 106.12}, "sites": [["Mn", "2a", 0, 0, 0], ["N", "4i", 0.393, 0, 0.7737], ["H", "4i", 0.2957, 0, 0.7849], ["H", "4i", 0.3953, 0, 0.567], ["F", "4i", 0.1107, 0, 0.7729]], "relaxed_in": "r²SCAN+rVV10", "starting_structure": "a calculated one from the Open Quantum Materials Database"}, "values": {"band_gap_eV": 3.12, "gap_type": "indirect", "least_direct_gap_eV": 3.16}, "ground_state": {"method": "r²SCAN+rVV10", "program": "dft", "energy_above_hull_meV_per_atom": 60, "band_gap_eV": 2.04, "magnetic_order": "antiferromagnetic"}, "notes_on_the_results": {"notes": ["The remaining notes are on the crystal's structure and ground state.", "In its magnetic order, a distortion shifts atoms by up to 0.01 Å, which is averaged out in the structure that is given."]}, "run_times": {"this_property": ["HSE06 single point with band energies (36 atoms, 36 k-points, bands at 7 k-points, spin-polarised): 94 s on 16 vCPUs (Intel Xeon)."]}}